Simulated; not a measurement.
{"formula": "GeVO4", "space_group": "I-4", "property": "relaxed structure and formation energy", "method": {"name": "r²SCAN+U (U = 1 eV on V)", "program": "dft", "known_error": "On oxides and halides with a U in our tests, it missed measured formation enthalpies by 0.03 eV per atom and volumes by 1% on average. Its competing phases and elements may have used any of our builds. Put on one zero, their energies agreed within 0.13 meV per atom in nine of ten, but about one magnetic run in fifty ended in another state."}, "notes": ["A learned potential took the relaxation's first steps, and DFT finished it. No distortion of lower symmetry was looked for, except any that an order of spins or orbitals brings, so the crystal may be unstable against one.", "The hull is built from a list of measured and predicted phases of these elements, in the same method. Most of those were relaxed by a learned potential and then loosely by DFT, which in a few left the potential's cell as it was.", "The energies of the metals with a U, and of O₂, F₂ and Cl₂, each have a shift that is fitted to measured formation enthalpies.", "The formation energy is relative to diamond Ge, V's fitted energy and O₂'s fitted energy.", "In our tests on six oxides and oxyhalides of Ti or V with one d electron, the gap in r²SCAN with a U was 0.1 to 0.7 eV too narrow in three, but about 0.8 too wide in the three whose measured gaps are only 0.1 to 0.2 eV.", "r²SCAN+U can choose the wrong magnetic order, or give one to a crystal that really has none.", "A U can give moments to a compound with one d electron that really has none, as it does the metal SrVO₃, and VO₂, whose ions really pair."], "caution": "Some of these results are doubtful; see the notes after them.", "values": {"formation_energy_eV_per_atom": -2.041, "energy_above_hull_meV_per_atom": 154, "band_gap_eV": 1.12, "gap_is_direct": false, "least_direct_gap_eV": 1.23, "density_g_per_cm3": 2.91, "volume_Å3_per_atom": 17.82, "magnetic_order": "ferromagnetic", "kind_of_order_is_decided_in_this_method": false, "net_moment_μB_per_formula_unit": 1.0, "dimensions_of_bonding": 3, "is_polar": false, "nearest_neighbours_Å": {"Ge–O": 1.75, "V–O": 1.78}, "neighbours": {"Ge": "4 O at 1.75 Å [GeO₄ tetrahedron]", "V": "4 O at 1.78 Å [VO₄ tetrahedron]", "O": "1 Ge at 1.75 Å and 1 V at 1.78 Å (Ge–O–V 136°)"}, "shortest_distances_of_other_pairs_Å": {"Ge–V": 3.27}, "lowest_mixture_of_other_formulas": [{"formula": "Ge2VO6", "space_group": "P4_2/mnm", "share_of_atoms": 0.75, "formation_energy_eV_per_atom": -2.104, "structure_is_from": "our own calculations"}, {"formula": "VO2", "space_group": "P2_1/c", "share_of_atoms": 0.25, "formation_energy_eV_per_atom": -2.465, "structure_is_from": "our own calculations"}], "energy_above_that_mixture_meV_per_atom": 154}, "structure": {"cell": {"a": 5.123, "c": 8.148}, "sites": [["Ge", "2a", 0, 0, 0], ["V", "2c", 0, 0.5, 0.25], ["O", "8g", 0.1291, 0.2517, 0.1201]], "relaxed_in": "r²SCAN+U (U = 1 eV on V)", "before_relaxation": {"source": "a calculated one from the Alexandria database", "space_group": "I-4", "cell": {"a": 5.238, "c": 8.261}, "sites": [["Ge", "2a", 0, 0, 0], ["V", "2c", 0, 0.5, 0.25], ["O", "8g", 0.1249, 0.2502, 0.1199]]}}, "notes_on_the_results": {"notes": ["Through its 4 O, Ge shares corners with 4 V. Through its 4 O, V shares corners with 4 Ge.", "Another structure of this formula, one built by analogy in space group Cmmm, lies 148 meV per atom below the crystal. That structure has a formation energy of −2.188 eV per atom and 9.6 Å³ per atom, and is listed with 6 atoms in its primitive cell. On its own mesh of k-points, that structure's gap is 1.3 eV in r²SCAN+U (a full calculation may find another magnetic order, and a gap that differs by about 1 eV).", "The magnetic order is undecided, since the lowest states are too close to rank with confidence.", "The gap depends on the order: in r²SCAN+U and on the same k-points, another state, with opposed spins and no net moment, has a gap that is 0.16 eV wider.", "Occupations of the d shells' natural orbitals, out of 1 for each spin, with U = 1 eV on V: V, majority 0.97, 0.29 × 2, 0.27, 0.25 and minority 0.26 × 2, 0.24, 0.21, 0.13.", "The electrons with a U may settle in several states, and this is the lowest that a search found in this cell.", "The band gap is indirect, from the zone-boundary point k = (0.5, 0.5, 0) to the zone-boundary point k = (0, 0, 1). Both edges of the gap belong to the majority spin. The least direct gap within one spin lies at the zone-boundary point k = (0.5, 0.5, 0). Here k is in the reciprocal axes of the conventional cell."]}, "run_times": {"relaxation_and_ground_state": ["The learned potential PET-OMat, first guess at the structure, which DFT may not use (6 atoms): 8 s on 4 vCPUs (Intel Xeon).", "r²SCAN+U single point, 11 runs: from 6 s (6 atoms, 5×5×5 k-mesh, light settings) to 26 s (6 atoms, 432 k-points, spin-polarised) on 4 vCPUs (AMD EPYC), summing to 2.1 min.", "r²SCAN+U single point, 2 runs (12 atoms, spin-polarised): 8 s (64 k-points, light settings) and 15 s (216 k-points) on 16 vCPUs (AMD EPYC).", "r²SCAN+U search for the lowest filling of the orbitals, 2 runs (6 atoms, 3×3×3 k-mesh, spin-polarised, light settings): 4 to 12 s each on 4 vCPUs (AMD EPYC).", "r²SCAN+U relaxation (6 atoms, 6×6×6 k-mesh, spin-polarised, 6 steps): 12 s on 16 vCPUs (AMD EPYC).", "r²SCAN+U single point with band energies, 2 runs (6 atoms, 432 k-points, spin-polarised): 16 s (bands at 8 k-points) and 35 s (bands at 78 k-points) on 4 vCPUs (AMD EPYC).", "Together these used 23 vCPU-minutes."]}}